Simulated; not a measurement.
{"formula": "Sc3CoCu", "space_group": "Fmmm", "property": "altermagnetism and spin splitting", "method": {"name": "r²SCAN", "program": "dft", "known_error": "Its classing of a given order agreed with a second analysis for all 137 antiferromagnets in our tests, so it is as sure as the calculated order and structure."}, "notes": ["The remaining notes are on the crystal's structure and ground state.", "r²SCAN puts the magnetic metals Cr, Fe and Co too low in energy beside many of their compounds, so one that has been made can seem unstable, most of all where that element is among its competing phases."], "caution": "The crystal's structure or ground state is in some doubt; see the notes after the results.", "structure": {"cell": {"a": 5.707, "b": 8.612, "c": 14.579}, "sites": [["Sc", "8i", 0, 0, 0.1952], ["Sc", "16m", 0, 0.1865, 0.3965], ["Co", "8f", 0.25, 0.25, 0.25], ["Cu", "8g", 0.2024, 0, 0]], "relaxed_in": "r²SCAN", "starting_structure": "a calculated one from the Alexandria database"}, "values": {"is_altermagnet": false, "largest_spin_moment_within_a_sphere_μB": 0.24}, "ground_state": {"method": "r²SCAN", "program": "dft", "energy_above_hull_meV_per_atom": 74, "magnetic_order": "antiferromagnetic", "kind_of_order_is_decided_in_this_method": false}, "notes_on_the_results": {"notes": ["In the calculated order, spins are opposed in all of the Co–Co pairs at 2.85 Å. The real crystal's pattern can be another.", "It isn't an altermagnet, since an inversion takes one spin's atoms to the other's, which makes the two spins' bands the same at every k-point. None of the orders that were searched is one.", "The remaining notes are on the crystal's structure and ground state.", "The magnetic order is undecided, since the lowest states are too close to rank with confidence. DFT often gives a metal weak moments that the real one lacks, so this one's may not be real."]}}